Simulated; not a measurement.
{"formula": "Ba4SrAu2O8", "space_group": "I4/mmm", "property": "Seebeck coefficient against doping and temperature", "of": {"carriers": "holes"}, "method": {"name": "Boltzmann equation at a constant relaxation time, on HSE06's bands with spin–orbit coupling, as our own script fitted them to its levels and r²SCAN's", "program": "The DFT code and BoltzTraP2 26.3.1", "known_error": "In our only tests with gaps over 1 eV in r²SCAN, on three oxides and TiCoSb, whose gaps reach 2.2 eV, it fell short of all 14 measured coefficients, typically by a third."}, "notes": ["BoltzTraP2 interpolated the bands from 76 k-points that symmetry leaves distinct, and misses further points near the edges by about 1 meV.", "Each mass is that of one parabolic band with as many holes and the same conductivity or Seebeck coefficient.", "The values without an axis are for grains of all orientations side by side.", "While one sign of carrier conducts, the coefficient depends on how the relaxation time changes with energy, and not on its length. The second set of values has scattering in proportion to the density of states, which in doped crystals missed measurements by more, nearly always falling short, and sometimes had the wrong sign.", "Doping only moves the Fermi level in the static crystal's bands, which is crude at 10²¹ per cm³. Phonon drag and polarons are left out, and whether the crystal can be so doped or so heated isn't calculated.", "The remaining notes are on the crystal's structure and ground state.", "In our tests on compounds of Rh, Ir, Pd, Pt or Au with oxygen or a halogen, the gap in r²SCAN was typically 30 to 50% narrower than HSE06's, which may itself be too wide."], "values": {"net_doping_per_cm3": [1e+18, 1e+19, 1e+20, 1e+21], "seebeck_coefficient_microvolt_per_K": {"300 K": [629, 432, 241, 98], "600 K": [735, 537, 341, 162], "900 K": [788, 590, 393, 202]}, "seebeck_coefficient_with_scattering_by_density_of_states_microvolt_per_K": {"300 K": [564, 366, 176, 37], "600 K": [656, 458, 262, 88], "900 K": [714, 516, 319, 133]}, "seebeck_coefficient_by_axis_microvolt_per_K": {"a": {"300 K": [641, 443, 252, 108], "600 K": [749, 551, 355, 174], "900 K": [798, 600, 402, 209]}, "c": {"300 K": [613, 415, 224, 78], "600 K": [710, 511, 316, 137], "900 K": [768, 569, 372, 185]}}, "conductivity_over_relaxation_time_1e18_per_ohm_m_s": {"300 K": [0.012, 0.12, 1.2, 11], "600 K": [0.01, 0.1, 0.99, 8.9], "900 K": [0.0079, 0.079, 0.78, 7.1]}, "conductivity_over_relaxation_time_by_axis_1e18_per_ohm_m_s": {"a": {"300 K": [0.01, 0.1, 1.0, 10], "600 K": [0.0097, 0.097, 0.97, 9.2], "900 K": [0.0081, 0.081, 0.81, 7.6]}, "c": {"300 K": [0.015, 0.15, 1.4, 11], "600 K": [0.011, 0.11, 1.0, 8.3], "900 K": [0.0075, 0.075, 0.74, 6.3]}}, "fermi_level_below_the_valence_band_top_eV": {"300 K": [-0.12, -0.06, 0.0, 0.11], "600 K": [-0.31, -0.19, -0.07, 0.08], "900 K": [-0.53, -0.35, -0.17, 0.03]}, "conductivity_mass_in_electron_masses": {"300 K": [2.4, 2.4, 2.4, 2.7], "600 K": [2.8, 2.8, 2.8, 3.2], "900 K": [3.6, 3.6, 3.6, 3.9]}, "seebeck_mass_in_electron_masses": {"300 K": [2.9, 2.9, 2.9, 3.5], "600 K": [3.3, 3.3, 3.3, 3.4], "900 K": [3.3, 3.3, 3.3, 3.3]}, "highest_power_factor_over_relaxation_time_1e10_W_per_m_K2_s": {"300 K": 10, "600 K": 23, "900 K": 29}, "doping_at_that_power_factor_per_cm3": {"300 K": 1e+21, "600 K": 1e+21, "900 K": 1e+21}, "seebeck_coefficient_at_that_power_factor_microvolt_per_K": {"300 K": 98, "600 K": 162, "900 K": 202}, "with_a_coefficient_of_at_least_100_microvolt_per_K": {"highest_power_factor_over_relaxation_time_1e10_W_per_m_K2_s": {"300 K": 10}, "doping_at_that_power_factor_per_cm3": {"300 K": 9e+20}, "seebeck_coefficient_at_that_power_factor_microvolt_per_K": {"300 K": 101}}, "gap_of_these_bands_eV": 2.84}, "structure": {"cell": {"a": 8.555, "c": 6.987}, "sites": [["Ba", "8h", 0.2773, 0.2773, 0], ["Sr", "2a", 0, 0, 0], ["Au", "4d", 0, 0.5, 0.25], ["O", "16n", 0, 0.2614, 0.231]], "relaxed_in": "r²SCAN", "starting_structure": "a calculated one, made by putting other elements into a structure from the Materials Project or the Crystallography Open Database and relaxing it with the learned potential PET-OMat"}, "ground_state": {"method": "r²SCAN", "program": "dft", "energy_above_hull_meV_per_atom": 37, "magnetic_order": "none"}, "notes_on_the_results": {"notes": ["The bands are r²SCAN's, corrected by a fit to HSE06's own levels at 36 k-points. Near the edges the fit misses a point that is left out of it by about 4 meV, on average.", "The bands have a gap of 2.84 eV, against a gap of 1.62 eV in r²SCAN with spin–orbit coupling.", "Within 0.3 eV of their top, the valence bands have maxima at the zone-boundary point k = (1, 0, 0) (one valley) and at the zone-boundary point k = (1, 0, 0) (one valley, 0.05 eV lower). Here k is in the reciprocal axes of the conventional cell. Valleys with a barrier of under 15 meV between them count as one.", "The highest power factor is sought among the dopings of 10¹⁷ to 10²¹ per cm³ that give the coefficient the carriers' own sign, and leave the Fermi level within 0.5 eV of the gap. At 300, 600 and 900 K it is still rising at one of those limits. At 300 K its coefficient is under 100 μV/K in size, so the carriers' own conduction of heat would leave a poor thermoelectric."]}, "run_times": {"this_property": ["r²SCAN+SOC single point with band energies, 4 runs (15 atoms, 32 k-points): from 10 s (bands at 30 k-points) to 19 s (bands at 23 k-points) on 16 vCPUs, summing to 58 s.", "Gaussian-process model of a hybrid's correction to the bands, 3 runs: 1 s each on 4 vCPUs (AMD EPYC), summing to 3 s.", "HSE06+SOC single point with band energies, 3 runs (15 atoms, 3×3×3 k-mesh, light settings): from 40 s to 79 s (both of those: bands at 9 k-points) on 32 vCPUs, summing to 2.7 min.", "BoltzTraP2, band interpolation and Boltzmann transport (15 atoms, 12 bands, 76 irreducible k-points): 5 s on 4 vCPUs (AMD EPYC).", "BoltzTraP2, band interpolation and search for valleys (15 atoms, 12 bands, 76 irreducible k-points): 2 s on 4 vCPUs (AMD EPYC).", "Together these used 1.7 vCPU-hours."]}}